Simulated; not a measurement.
{"capacitor": "A film of polar (Pca2₁) Hf₀.₅Zr₀.₅O₂ (001), 8 cation planes thick, at the polar bulk's lattice, between O-ended IrO₂(100) electrodes, with 1/2 H added for each outermost cation at the top face", "model": "It's a periodic stack at 0 K, which starts as one domain with abrupt, coherent interfaces, though the search may move their outermost anions. One slab of the electrode joins the film's top to the next image's bottom, which shorts the capacitor. The cell's area is 79.2 Å², each plane has 6 of the film's cations, and the electrodes are strained onto it. The alloy is one ordered arrangement, with the same composition in every layer, so its gap can differ from a random alloy's. Unless a change is named, the film starts stoichiometric, with each face ending in half of a plane of O, one for each outermost cation. Polarisation is counted from the cubic fluorite's, with every O kept between its two planes of cations.", "method": "Plane-wave PAW DFT in VASP 6.6.1 at 520 eV, with 2 irreducible k-points, Gaussian smearing of 0.15 eV and no spin. For each face the learned potential PET-MAD proposed structures, from a basin-hopping search of the registry and the outermost atoms' places, at one orientation of the electrode. Where it found several low ones, they were ranked by three DFT steps each, in a film of 6 cation planes whose middle was held as in the bulk. The whole stack's atoms and its third cell vector were then relaxed in r²SCAN+rVV10, with PET-MAD proposing the steps. Every other method is a single point on that structure. A barrier is the distance from the Fermi level to the film's band edge, extrapolated to its outermost cations along the straight line of the electrostatic potential at its middle's atoms, whose slope is the field. In a polar (001) fluorite that line is fitted with a tail from each face, which falls to 31% a plane, so its field is the one that the middle would have without the faces' distortions. r²SCAN+rVV10's edges are those of a crystal that repeats the film's middle, on a Γ-centred mesh and without spin–orbit coupling. Each other method's edges are those, moved by its difference from r²SCAN+rVV10 in the bulk. r²SCAN+rVV10, PBEsol, LDA and RPBE, whose gaps are too small, are each self-consistent in the whole stack, as is TASK, whose gap is wider. The values with HSE06's edges keep r²SCAN+rVV10's potential and Fermi level in the stack. The polarisation is the Berry phase of the crystal that repeats the middle, and the displacement field adds the electrons' response to the film's field, by PBEsol's optical permittivity. A layer's offset is null where it lacks a fifth or more of the bulk's anions. A contact is a pair within 1.2 times the sum of its covalent radii, and isn't a bond where anions lie between two metals.", "known_errors": "These ideal interfaces miss our marks against measured ones, which are rough, oxidised and full of defects. Our 52 barriers with HSE06's edges are a mean of 0.6 eV (28%) off, counting three that we couldn't calculate as wholly wrong, and their changes between electrodes 0.47 eV (94%), with 71% of signs right. In GaN the Fermi level always came out too near the valence band, by up to 1.2 eV. In our own tests, HSE06 in the whole stack differed from its edges alone by a mean of 0.15 eV, and by up to 0.7 (25%). An electrode twice as thick moved two stacks' barriers by up to 0.07 eV (3%), and Quantum ESPRESSO matched VASP's PBEsol barriers to a mean of 0.01 eV (under 1%). The barriers' changes on switching also miss our mark. Eight are a mean of 0.7 eV (130%) from measured ones, which is worse than guessing no change. SrRuO₃'s screening length on BaTiO₃ is 2.1 and 3.4 times two measured ones. An electrode twice as thick moved two stacks' changes by 0.05 eV (14 and 10%). The four built-in voltages that we checked against measurements were a mean of 1.3 V (about 190%) off, and two had the wrong sign. These energies have no measured values to be checked against. Faces of nearly the same energy can have very different barriers, and the search can miss a lower one. Between HfO₂, Hf₀.₅Zr₀.₅O₂ and ZrO₂ on one electrode, beyond the usual shift between those films, 30% of the barriers differed by over 0.25 eV (14% of their mean), and the worst by 2.5 eV, which can reverse the change on switching. So such a difference may come from the face that was found, and not from the film or electrode.", "numerical_checks": {"polarised_upwards": "The relaxation took 8 DFT points, and left a largest force of 0.018 eV/Å. With the faces' tails fitted, r²SCAN+rVV10's voltage across the film, as the top's barrier less the bottom's, is -1.42 V, where a plain line gives -1.48. A single point with spin, repeated with a tighter tolerance as it hadn't settled, ended with moments of up to 0.57 µB, on Ir, and an energy 0.109 eV a cell lower. A finer k-mesh moves PBEsol's barriers by up to 0.008 eV (0.2% of its gap), and the voltage across the film from -1.305 to -1.299 V (by 0%). Spin moves r²SCAN+rVV10's barriers by up to 0.041 eV (0.9% of its gap), and the voltage across the film from -1.417 to -1.395 V (by 2%).", "polarised_downwards": "The relaxation took 7 DFT points, and left a largest force of 0.028 eV/Å. With the faces' tails fitted, r²SCAN+rVV10's voltage across the film, as the top's barrier less the bottom's, is 1.28 V, where a plain line gives 1.28. A single point with spin, repeated with a tighter tolerance as it hadn't settled, ended with moments of up to 0.26 µB, on Ir, and an energy 0.025 eV a cell lower. A finer k-mesh moves PBEsol's barriers by up to 0.014 eV (0.4% of its gap), and the voltage across the film from 1.159 to 1.152 V (by 1%). Spin moves r²SCAN+rVV10's barriers by up to 0.013 eV (0.3% of its gap), and the voltage across the film from 1.284 to 1.287 V (by 0%)."}, "the_film's_bulk": {"lattice": "stress-free", "atoms_in_its_cell": 12, "that_cell's_r²SCAN+rVV10_edges_A": [5.245, 5.035, 5.057], "angles_deg": [90.0, 90.0, 90.0], "gaps_eV": {"r²SCAN+rVV10": 4.59, "PBEsol": 4.03, "LDA": 3.97, "RPBE": 4.14, "TASK": 5.33, "HSE06": 5.75}, "the_polar_phase's_r²SCAN+rVV10_polarisation_across_the_film_uC_per_cm2": 54.7, "its_PBEsol_optical_permittivity": 5.22}, "the_electrodes": {"crystal": "rutile IrO₂", "face": "O-ended IrO₂(100)", "r²SCAN+rVV10_bulk_a_b_c_A": [4.493, 4.493, 3.176], "principal_strains_to_fit_the_film_percent": [-2.9, -4.7], "atomic_planes": 15, "atoms_in_its_first_plane": {"O": 6}}, "on_switching": {"about": "Each polarity has its own lowest interfaces, so these include any change in their bonding or registry, which a real electrode may not follow. The effective screening length is ε₀ times the barrier's change over the displacement field's, and is negative where that bonding outweighs the imperfect screening.", "the_bottom_electrode": {"electron_barrier_with_the_polarisation_pointing_away_less_towards_it_eV": {"r²SCAN+rVV10": 1.98, "PBEsol": 1.82, "LDA": 1.83, "RPBE": 1.83, "TASK": 2.13, "the_methods_agree_in_sign": "yes", "PBEsol_on_a_finer_k-mesh": 1.82, "r²SCAN+rVV10_with_spin": 1.95}, "r²SCAN+rVV10_effective_screening_length_A": 0.25}, "the_top_electrode": {"electron_barrier_with_the_polarisation_pointing_away_less_towards_it_eV": {"r²SCAN+rVV10": 0.72, "PBEsol": 0.64, "LDA": 0.64, "RPBE": 0.64, "TASK": 0.78, "the_methods_agree_in_sign": "yes", "PBEsol_on_a_finer_k-mesh": 0.63, "r²SCAN+rVV10_with_spin": 0.73}, "r²SCAN+rVV10_effective_screening_length_A": 0.091}, "built-in_voltage_as_the_top's_electron_barrier_less_the_bottom's_interpolated_to_no_displacement_field_V": {"r²SCAN+rVV10": -0.08, "PBEsol": -0.08, "LDA": -0.09, "RPBE": -0.09, "TASK": -0.08, "the_methods_agree_in_sign": "yes"}, "mean_of_the_two_electron_barriers_upwards_less_downwards_eV": {"r²SCAN+rVV10": 0.63, "PBEsol": 0.59, "LDA": 0.59, "RPBE": 0.59, "TASK": 0.67, "the_methods_agree_in_sign": "yes"}, "energy_polarised_upwards_less_downwards_J_per_m2": {"r²SCAN+rVV10": 0.42, "PBEsol": 0.36, "LDA": 0.41, "RPBE": 0.27, "the_methods_agree_in_sign": "yes", "PBEsol_on_a_finer_k-mesh": 0.35, "r²SCAN+rVV10_with_spin": 0.4}, "r²SCAN+rVV10_voltage_on_the_top_electrode_that_would_make_both_equally_stable_to_first_order_V": -0.59}, "what_the_change_does": {"about": "These are against the same capacitor with no change. The changed face was searched afresh, so they include any change in its reconstruction or registry, which can outweigh a small change's own effect. The H comes from H₂ at 0 K, with no zero-point energy or correction of the molecule's binding.", "without_the_change": "It stays polar, with 58% of the bulk's polarisation across its middle, though at a face it became distorted.", "polarised_upwards": {"outcome": "It stays polar, with 70% of the bulk's polarisation across its middle, though at a face it became distorted.", "shift_of_the_top's_electron_barrier_eV": {"r²SCAN+rVV10": 0.44, "PBEsol": 0.4, "LDA": 0.4, "RPBE": 0.41, "TASK": 0.47, "the_methods_agree_in_sign": "yes"}, "energy_of_the_change_eV_for_each_atom_added": {"r²SCAN+rVV10": -0.58, "PBEsol": -0.57, "LDA": -0.73, "RPBE": -0.28, "the_methods_agree_in_sign": "yes", "PBEsol_on_a_finer_k-mesh": -0.58, "r²SCAN+rVV10_with_spin": -0.58}}, "polarised_downwards": {"outcome": "It stays polar, with 71% of the bulk's polarisation across its middle.", "shift_of_the_top's_electron_barrier_eV": {"r²SCAN+rVV10": -0.64, "PBEsol": -0.62, "LDA": -0.62, "RPBE": -0.62, "TASK": -0.68, "the_methods_agree_in_sign": "yes"}, "energy_of_the_change_eV_for_each_atom_added": {"r²SCAN+rVV10": -1.27, "PBEsol": -1.16, "LDA": -1.41, "RPBE": -0.73, "the_methods_agree_in_sign": "yes", "PBEsol_on_a_finer_k-mesh": -1.15, "r²SCAN+rVV10_with_spin": -1.24}}}, "polarised_upwards": {"outcome": "It stays polar, with 70% of the bulk's polarisation across its middle, though at a face it became distorted.", "between_the_outermost_cation_planes_A": 17.72, "barriers_at_the_bottom_and_top_eV": {"HSE06's edges on r²SCAN+rVV10's line-up": {"for_electrons": [4.08, 2.67], "for_holes": [1.67, 3.09]}, "r²SCAN+rVV10": {"for_electrons": [3.66, 2.24], "for_holes": [0.93, 2.35]}, "PBEsol": {"for_electrons": [3.14, 1.83], "for_holes": [0.89, 2.19]}, "LDA": {"for_electrons": [3.1, 1.79], "for_holes": [0.88, 2.19]}, "RPBE": {"for_electrons": [3.25, 1.94], "for_holes": [0.89, 2.2]}, "TASK": {"for_electrons": [4.26, 2.73], "for_holes": [1.07, 2.6]}, "PBEsol_on_a_finer_k-mesh": {"for_electrons": [3.13, 1.83], "for_holes": [0.9, 2.19]}, "r²SCAN+rVV10_with_spin": {"for_electrons": [3.62, 2.22], "for_holes": [0.98, 2.37]}}, "upward_field_in_the_film_MV_per_cm": {"r²SCAN+rVV10": -8.0, "PBEsol": -7.4, "LDA": -7.4, "RPBE": -7.4, "TASK": -8.6}, "r²SCAN+rVV10_in_the_middle": {"upward_polarisation_of_its_structure_at_no_field_uC_per_cm2": 38.5, "upward_displacement_field_uC_per_cm2": 34.8, "strain_across_the_film_percent": 0.3}, "r²SCAN+rVV10_cation_planes_from_the_bottom": {"height_A": [0.0, 2.48, 5.08, 7.61, 10.15, 12.68, 15.23, 17.72], "cations'_offset_above_their_layer's_anions_A": [null, 0.14, 0.21, 0.21, 0.22, 0.22, 0.22, null], "that_offset_in_the_bulk_A": [0.29, 0.29, 0.29, 0.29, 0.29, 0.29, 0.29, 0.29], "states_at_the_Fermi_level_per_eV_and_cation": [0.055, 0.0035, 0.00045, 2.9e-05, 1.1e-05, 0.00012, 0.0016, 0.029], "nearest_phase_of_each_pair_of_neighbouring_layers": ["distorted", "polar upwards", "polar upwards", "polar upwards", "polar upwards", "polar upwards", "polar upwards"], "cations'_mean_Bader_charge_e": [2.65, 2.67, 2.67, 2.67, 2.67, 2.67, 2.67, 2.63]}, "r²SCAN+rVV10_interfaces": {"bottom": {"outermost_cations_to_the_electrode's_first_plane_A": 1.75, "that_plane's_buckling_A": 0.4, "outermost_non-metals'_heights_beyond_those_cations_A": {"O": [1.07, 1.18, 1.18, 1.23, 1.26, 1.52]}, "contacts_from_the_film_to_the_electrode": [{"pair": "O–Ir", "per_nm2": 7.6, "shortest_and_mean_A": [1.86, 1.94]}, {"pair": "Zr–O", "per_nm2": 5.0, "shortest_and_mean_A": [2.15, 2.36]}, {"pair": "Hf–O", "per_nm2": 6.3, "shortest_and_mean_A": [2.15, 2.42]}, {"pair": "Zr–Ir", "per_nm2": 7.6, "shortest_and_mean_A": [2.89, 3.39]}, {"pair": "Hf–Ir", "per_nm2": 6.3, "shortest_and_mean_A": [3.05, 3.24]}], "the_film_is_reconstructed_here": "Its atoms under the outermost cations lie up to 0.9 Å from the bulk's sites.", "Bader_charge_of_the_electrode's_nearer_half_e_per_nm2": -0.59, "outermost_non-metals'_mean_Bader_charges_e": {"O": -1.08}, "search": "PET-MAD relaxed 192 structures, and DFT tried 4. In J/m² over the chosen one they had 0.00, 0.00, 0.02, 0.09 in r²SCAN+rVV10, roughly, and 0.00, 0.00, 0.01, 0.06 on PET-MAD."}, "top": {"outermost_cations_to_the_electrode's_first_plane_A": 1.47, "that_plane's_buckling_A": 0.41, "outermost_non-metals'_heights_beyond_those_cations_A": {"H": [1.04, 1.55, 2.23], "O": [0.3, 0.53, 0.8, 0.84, 1.11, 1.16]}, "contacts_from_the_film_to_the_electrode": [{"pair": "H–O", "per_nm2": 1.3, "shortest_and_mean_A": [1.0, 1.0]}, {"pair": "H–Ir", "per_nm2": 2.5, "shortest_and_mean_A": [1.72, 1.79]}, {"pair": "O–Ir", "per_nm2": 6.3, "shortest_and_mean_A": [1.98, 2.06]}, {"pair": "Hf–O", "per_nm2": 6.3, "shortest_and_mean_A": [2.06, 2.14]}, {"pair": "Zr–O", "per_nm2": 6.3, "shortest_and_mean_A": [2.13, 2.35]}, {"pair": "Hf–Ir", "per_nm2": 5.0, "shortest_and_mean_A": [2.66, 3.15]}, {"pair": "Zr–Ir", "per_nm2": 6.3, "shortest_and_mean_A": [2.84, 3.17]}], "bonds_between_non-metals": [{"pair": "O–H", "per_nm2": 1.3, "shortest_and_mean_A": [0.98, 0.98]}], "the_film_is_reconstructed_here": "Its atoms under the outermost cations lie up to 0.6 Å from the bulk's sites.", "how_its_atoms_are_counted": "Some like atoms of neighbouring planes overlap in height. ", "Bader_charge_of_the_electrode's_nearer_half_e_per_nm2": -3.63, "outermost_non-metals'_mean_Bader_charges_e": {"H": 0.4, "O": -1.2}, "search": "PET-MAD relaxed 192 structures, and DFT tried 4. In J/m² over the chosen one they had 0.00, 0.07, 0.06, 0.27 in r²SCAN+rVV10, roughly, and 0.00, 0.06, 0.10, 0.25 on PET-MAD."}}, "r²SCAN+rVV10_structure": {"formula": "O156Hf24Zr24H3Ir30", "cell_A": [[5.245, 0.0, 0.0], [0.005, 15.105, 0.0], [-0.015, 3.809, 32.543]], "only_these_atoms_are_printed": "those from 0.7 Å inside the outermost cations' planes to 3.7 Å outside", "atoms_x_y_z_A": "O 0.96 12.48 -3.69; O 4.43 7.52 -3.66; O 0.92 4.99 -3.61; O 2.70 2.45 -3.57; O 4.53 15.01 -3.53; Ir 1.15 10.74 -2.82; Ir 2.83 8.27 -2.82; Ir 4.61 5.79 -2.74; Ir 1.10 3.24 -2.70; Ir 2.94 0.70 -2.66; Ir 4.72 13.24 -2.66; O 1.21 9.02 -1.88; O 2.96 6.52 -1.85; O 4.85 11.41 -1.81; O 4.71 4.04 -1.79; O 1.40 1.50 -1.67; O 2.27 11.49 -1.52; O 3.31 14.14 -1.48; O 0.31 6.49 -1.26; O 3.80 8.93 -1.23; O 3.97 1.48 -1.18; O 0.65 13.81 -1.18; O 1.90 4.05 -1.07; Hf 5.04 10.08 -0.06; Zr 2.34 12.77 -0.04; Zr 2.77 7.60 -0.01; Hf 4.96 0.06 0.01; Hf 0.25 4.88 0.03; Zr 2.51 2.43 0.07; Hf 5.10 12.28 17.56; Zr 2.56 4.90 17.61; Hf 5.20 7.68 17.65; Zr 2.36 0.16 17.71; Zr 2.54 9.85 17.88; Hf 0.07 2.68 17.89; O 4.36 5.84 18.01; O 1.47 6.49 18.25; O 3.76 1.37 18.52; O 1.57 11.50 18.56; H 4.78 5.35 18.75; O 3.72 8.53 18.83; O 1.64 3.67 18.87; O 5.13 13.77 18.99; O 4.16 11.10 19.01; O 0.99 1.16 19.17; O 1.06 8.77 19.24; H 4.20 14.00 19.27; O 2.64 13.87 19.30; O 4.34 3.77 19.40; H 2.93 6.30 19.94; Ir 2.73 12.02 20.21; Ir 1.36 6.91 20.30; Ir 4.64 9.48 20.30; Ir 4.55 1.96 20.34; Ir 1.07 14.57 20.37; Ir 2.73 4.52 20.42; O 2.96 10.22 21.11; O 4.82 7.72 21.14; O 2.92 2.66 21.14; O 4.70 0.20 21.21; O 1.13 5.20 21.22; O 1.25 12.83 21.23"}}, "polarised_downwards": {"outcome": "It stays polar, with 71% of the bulk's polarisation across its middle.", "between_the_outermost_cation_planes_A": 17.71, "barriers_at_the_bottom_and_top_eV": {"HSE06's edges on r²SCAN+rVV10's line-up": {"for_electrons": [2.1, 3.38], "for_holes": [3.66, 2.38]}, "r²SCAN+rVV10": {"for_electrons": [1.68, 2.96], "for_holes": [2.93, 1.64]}, "PBEsol": {"for_electrons": [1.32, 2.48], "for_holes": [2.72, 1.56]}, "LDA": {"for_electrons": [1.27, 2.43], "for_holes": [2.72, 1.56]}, "RPBE": {"for_electrons": [1.42, 2.58], "for_holes": [2.73, 1.57]}, "TASK": {"for_electrons": [2.13, 3.51], "for_holes": [3.21, 1.82]}, "PBEsol_on_a_finer_k-mesh": {"for_electrons": [1.31, 2.46], "for_holes": [2.73, 1.58]}, "r²SCAN+rVV10_with_spin": {"for_electrons": [1.67, 2.95], "for_holes": [2.94, 1.65]}}, "upward_field_in_the_film_MV_per_cm": {"r²SCAN+rVV10": 7.3, "PBEsol": 6.5, "LDA": 6.5, "RPBE": 6.5, "TASK": 7.8}, "r²SCAN+rVV10_in_the_middle": {"upward_polarisation_of_its_structure_at_no_field_uC_per_cm2": -38.8, "upward_displacement_field_uC_per_cm2": -35.4, "strain_across_the_film_percent": 0.4}, "r²SCAN+rVV10_cation_planes_from_the_bottom": {"height_A": [0.0, 2.45, 5.01, 7.55, 10.09, 12.63, 15.19, 17.71], "cations'_offset_above_their_layer's_anions_A": [null, -0.2, -0.21, -0.22, -0.21, -0.21, -0.16, null], "that_offset_in_the_bulk_A": [-0.29, -0.29, -0.29, -0.29, -0.29, -0.29, -0.29, -0.29], "states_at_the_Fermi_level_per_eV_and_cation": [0.047, 0.0027, 0.00016, 1.4e-05, 1.2e-05, 0.00015, 0.0019, 0.027], "nearest_phase_of_each_pair_of_neighbouring_layers": ["polar downwards, but distorted", "polar downwards", "polar downwards", "polar downwards", "polar downwards", "polar downwards", "polar downwards, but distorted"], "cations'_mean_Bader_charge_e": [2.62, 2.66, 2.67, 2.67, 2.67, 2.67, 2.67, 2.65]}, "r²SCAN+rVV10_interfaces": {"bottom": {"outermost_cations_to_the_electrode's_first_plane_A": 1.52, "that_plane's_buckling_A": 0.5, "outermost_non-metals'_heights_beyond_those_cations_A": {"O": [0.77, 0.8, 0.89, 0.94, 1.02, 1.25]}, "contacts_from_the_film_to_the_electrode": [{"pair": "O–Ir", "per_nm2": 7.6, "shortest_and_mean_A": [1.91, 2.02]}, {"pair": "Hf–O", "per_nm2": 5.0, "shortest_and_mean_A": [2.03, 2.12]}, {"pair": "Zr–O", "per_nm2": 6.3, "shortest_and_mean_A": [2.04, 2.22]}, {"pair": "Hf–Ir", "per_nm2": 6.3, "shortest_and_mean_A": [2.68, 3.23]}, {"pair": "Zr–Ir", "per_nm2": 7.6, "shortest_and_mean_A": [2.93, 3.24]}], "the_film_is_reconstructed_here": "Its atoms under the outermost cations lie up to 0.7 Å from the bulk's sites.", "Bader_charge_of_the_electrode's_nearer_half_e_per_nm2": -2.32, "outermost_non-metals'_mean_Bader_charges_e": {"O": -1.14}, "search": "PET-MAD relaxed 192 structures, and DFT tried 4. In J/m² over the chosen one they had 0.00, 0.01, 0.07, 0.22 in r²SCAN+rVV10, roughly, and 0.00, 0.00, 0.04, 0.33 on PET-MAD."}, "top": {"outermost_cations_to_the_electrode's_first_plane_A": 1.68, "that_plane's_buckling_A": 0.28, "outermost_non-metals'_heights_beyond_those_cations_A": {"H": [1.23, 1.55, 1.76], "O": [1.11, 1.13, 1.2, 1.23, 1.28, 1.29]}, "contacts_from_the_film_to_the_electrode": [{"pair": "O–Ir", "per_nm2": 7.6, "shortest_and_mean_A": [1.98, 2.02]}, {"pair": "Zr–O", "per_nm2": 3.8, "shortest_and_mean_A": [2.09, 2.17]}, {"pair": "Hf–O", "per_nm2": 5.0, "shortest_and_mean_A": [2.13, 2.21]}, {"pair": "Hf–Ir", "per_nm2": 6.3, "shortest_and_mean_A": [2.8, 3.35]}, {"pair": "Zr–Ir", "per_nm2": 6.3, "shortest_and_mean_A": [2.98, 3.39]}], "bonds_between_non-metals": [{"pair": "O–H", "per_nm2": 3.8, "shortest_and_mean_A": [0.99, 1.01]}], "the_film_is_reconstructed_here": "Its atoms under the outermost cations lie up to 0.9 Å from the bulk's sites.", "Bader_charge_of_the_electrode's_nearer_half_e_per_nm2": -2.18, "outermost_non-metals'_mean_Bader_charges_e": {"H": 0.65, "O": -1.19}, "search": "PET-MAD relaxed 192 structures, and DFT tried 4. In J/m² over the chosen one they had 0.00, 0.01, 0.05, 0.05 in r²SCAN+rVV10, roughly, and 0.00, 0.01, 0.03, 0.05 on PET-MAD."}}, "r²SCAN+rVV10_structure": {"formula": "O156Hf24Zr24H3Ir30", "cell_A": [[5.245, 0.0, 0.0], [0.005, 15.105, 0.0], [-1.033, -3.627, 32.478]], "only_these_atoms_are_printed": "those from 0.7 Å inside the outermost cations' planes to 3.7 Å outside", "atoms_x_y_z_A": "O 0.54 5.01 -3.52; O 4.01 7.46 -3.51; O 2.24 2.52 -3.50; O 3.98 15.06 -3.44; O 0.44 12.53 -3.38; O 2.29 10.03 -3.34; Ir 0.64 3.25 -2.65; Ir 4.21 5.72 -2.64; Ir 2.38 0.76 -2.62; Ir 4.07 13.31 -2.51; Ir 2.49 8.22 -2.50; Ir 0.66 10.79 -2.49; O 0.73 1.43 -1.77; O 2.40 14.08 -1.63; O 2.62 6.38 -1.61; O 4.19 3.97 -1.46; O 4.29 11.54 -1.36; O 1.08 9.14 -1.27; O 0.05 6.45 -1.25; O 3.39 1.52 -1.02; O 1.60 11.67 -0.94; O 3.65 8.74 -0.89; O 1.41 3.75 -0.80; O 4.78 14.19 -0.77; Hf 5.11 2.42 -0.23; Zr 2.79 5.00 -0.12; Zr 2.70 10.26 -0.02; Hf 0.09 7.84 0.04; Zr 2.98 14.99 0.12; Hf 0.13 12.55 0.20; Zr 2.56 2.59 17.61; Hf 5.12 5.14 17.65; Zr 2.98 12.63 17.69; Hf 0.26 9.83 17.73; Zr 2.54 7.38 17.73; Hf 0.15 15.05 17.83; O 1.93 9.02 18.81; O 3.92 6.33 18.84; O 0.55 3.54 18.91; O 3.71 14.15 18.94; H 2.64 0.19 18.94; O 2.09 1.05 18.98; O 0.02 11.51 18.99; O 1.20 6.24 19.18; H 0.12 2.70 19.25; O 3.03 3.74 19.36; O 2.80 11.45 19.41; O 4.73 1.33 19.44; O 4.63 8.93 19.45; O 1.03 13.92 19.46; H 4.40 11.50 19.47; Ir 4.90 7.14 20.36; Ir 3.01 9.64 20.38; Ir 1.47 4.57 20.39; Ir 1.25 12.19 20.46; Ir 3.11 2.04 20.48; Ir 4.79 14.69 20.54; O 5.11 5.39 21.25; O 3.29 7.89 21.26; O 1.45 10.41 21.30; O 1.58 2.87 21.37; O 4.92 12.91 21.39"}}, "notes_on_the_results": {"doubts": ["With the film polarised upwards, the top electrode's plane 1, counted from the film, rearranged, with atoms 0.6 Å (rms) from its crystal's sites."]}, "run_times": ["r²SCAN+rVV10 relaxation of the film's bulk crystal in VASP (12 atoms): 974 s on 32 vCPUs (AMD EPYC).", "r²SCAN+rVV10, PBEsol, LDA, RPBE, TASK band edges of the film's bulk crystal in VASP (12 atoms): 110 s on 32 vCPUs (AMD EPYC).", "HSE06 band edges of the film's bulk crystal in VASP (12 atoms): 2,856 s on 32 vCPUs (AMD EPYC).", "r²SCAN+rVV10 Berry phases and PBEsol optical permittivity of the film's bulk crystal in VASP (12 atoms): 1,084 s on 32 vCPUs (AMD EPYC).", "r²SCAN+rVV10 relaxation of an electrode's bulk crystal in VASP (6 atoms): 997 s on 16 vCPUs (AMD EPYC).", "r²SCAN+rVV10 relaxation and single points of a molecule in VASP (2 atoms): 117 s on 16 vCPUs (AMD EPYC).", "search for an interface's structure with the learned potential PET-MAD, 4 runs (162 to 165 atoms): 900 to 1,200 s each on 32 vCPUs (AMD EPYC).", "first relaxation of a capacitor with the learned potential PET-MAD, 18 runs (198 to 237 atoms): 18 to 46 s each on 8 vCPUs (AMD EPYC, Intel Xeon).", "r²SCAN+rVV10 relaxation of a capacitor in VASP, with steps from PET-MAD, 19 runs (198 to 237 atoms): 1,757 to 7,316 s each on 32 vCPUs (AMD EPYC, Intel Xeon).", "r²SCAN+rVV10 single point of a capacitor in VASP, with Bader charges by critic2, 3 runs (234 to 237 atoms): 1,629 to 1,911 s each on 32 vCPUs (AMD EPYC, Intel Xeon).", "PBEsol, LDA, RPBE single points of a capacitor in VASP, 3 runs (234 to 237 atoms): 1,470 to 2,102 s each on 32 vCPUs (AMD EPYC, Intel Xeon).", "PBEsol single point of a capacitor in VASP, 3 runs (234 to 237 atoms): 2,079 to 2,792 s each on 32 vCPUs (AMD EPYC, Intel Xeon).", "r²SCAN+rVV10 single point of a capacitor with spin in VASP, 3 runs (234 to 237 atoms): 3,053 to 3,829 s each on 32 vCPUs (AMD EPYC, Intel Xeon).", "tighter r²SCAN+rVV10 single point of a capacitor with spin in VASP, 3 runs (234 to 237 atoms): 6,287 to 23,619 s each on 32 vCPUs (AMD EPYC, Intel Xeon).", "TASK single point of a capacitor in VASP, 3 runs (234 to 237 atoms): 1,883 to 2,099 s each on 32 vCPUs (AMD EPYC, Intel Xeon).", "r²SCAN+rVV10 band edges and Berry phase of a crystal that repeats the film's middle in VASP, 3 runs (12 atoms): 90 to 102 s each on 32 vCPUs (AMD EPYC, Intel Xeon)."]}